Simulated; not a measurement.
{"formula": "Cu2HgSnTe2S2", "space_group": "Fmm2", "property": "Mössbauer parameters", "of": {"nucleus": "119Sn"}, "method": {"name": "r²SCAN+rVV10", "program": "dft", "known_error": "In our tests its isomer shifts missed 27 measured ones by 0.12 mm/s on average, and its splittings were typically a quarter off, and too large for tin(II)."}, "notes": ["The parameters are for atoms at rest. Velocities are for the γ ray of 23.87 keV. The splitting has the sign of eQVzz, for the excited level's tabulated quadrupole moment Q of −132 mb (Stone, IAEA, INDC(NDS)-0833, 2021).", "The isomer shift is against CaSnO₃ or SnO₂, from the density at the nucleus by a straight line that is fitted to the measured shifts of 27 sites. How well it ranks similar crystals hasn't been tested.", "Spin–orbit coupling is left out, which can move the gradients at and beside Hg, Sn and Te. In our tests it moved some heavy elements' by next to nothing, and Bi's in Bi₂Se₃ by over half.", "The remaining notes are on the crystal's structure and ground state.", "r²SCAN+rVV10 puts Cu's and Ag's filled d levels too high, so such a compound's gap is typically 0.6 to 1.1 eV too narrow, and can close."], "structure": {"cell": {"a": 8.352, "b": 8.325, "c": 11.6}, "sites": [["Cu", "8b", 0.25, 0.25, 0], ["Hg", "4a", 0, 0, 0.2145], ["Sn", "4a", 0, 0, 0.7156], ["Te", "8d", 0.2477, 0, 0.8709], ["S", "8c", 0, 0.2385, 0.5868]], "relaxed_in": "r²SCAN+rVV10", "starting_structure": "a calculated one from the Open Quantum Materials Database"}, "values": {"sites": {"Sn": {"isomer_shift_mm_per_s": 1.89, "quadrupole_splitting_mm_per_s": -0.28, "Vzz_1e21_V_per_m2": 3.24, "asymmetry": 0.38, "Vzz_axis": "along b"}}}, "ground_state": {"method": "r²SCAN+rVV10", "program": "dft", "energy_above_hull_meV_per_atom": 78, "magnetic_order": "none"}, "notes_on_the_results": {"notes": ["By Löwdin's projections, Sn's valence shell holds 1.35 s and 2.11 p electrons, of which the p orbital along the axis of Vzz holds 0.66 electrons, and the two across it 0.73 each on average. These counts move charge from anions to cations, so they compare only between sites with like neighbours, and to about 0.03 electron. In our tests an imbalance of under 0.2 electron followed the gradient poorly. In a few test crystals an s electron was worth about +3.6 mm/s of shift, and a p electron −0.4."]}, "run_times": {"this_property": ["r²SCAN+rVV10 single point with electric field gradients, 2 runs (8 atoms): 35 s (972 k-points) and 44 s (2,025 k-points) on 16 vCPUs.", "r²SCAN+rVV10 single point (8 atoms, 432 k-points): 45 s on 4 vCPUs (AMD EPYC).", "Together these used 24 vCPU-minutes."]}}